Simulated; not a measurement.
{"formula": "Sc2MgNi2", "space_group": "P4/mbm", "property": "Bader charges", "method": {"name": "r²SCAN, with Bader's analysis of the density", "program": "our DFT code", "known_error": "In our tests on over 100 crystals, our DFT code's and VASP's mean charges of an element differed by 0.01 e in the median, and by about 0.3 e at most, in perchlorates, where our DFT code's match a calculation with all the electrons."}, "notes": ["A Bader charge is not an oxidation state: in a salt it's usually smaller, and in an alloy it also counts how the atoms share the space.", "Our own script averages the atoms' charges, and gives any maximum of the density on a bond between two like atoms of a non-metal or metalloid to those atoms.", "Electrons between the atoms, as in an electride, count as an atom's unless the density has a maximum there."], "values": {"mean_charges_e": {"Sc": 1.45, "Mg": 1.26, "Ni": -2.08}, "mean_basin_volumes_Å3": {"Sc": 11.8, "Mg": 8.9, "Ni": 26.4}}, "structure": {"cell": {"a": 7.179, "c": 3.312}, "sites": [["Sc", "4g", 0.1616, 0.6616, 0], ["Mg", "2b", 0, 0, 0.5], ["Ni", "4h", 0.3709, 0.8709, 0.5]], "relaxed_in": "r²SCAN", "starting_structure": "a calculated one from the Open Quantum Materials Database"}, "ground_state": {"method": "r²SCAN", "program": "our DFT code", "energy_above_hull_meV_per_atom": 21, "magnetic_order": "none"}, "run_times": {"this_property": ["Our DFT code, r²SCAN single point with Bader charges (10 atoms, 500 k-points): 27 s on 4 vCPUs (AMD EPYC)."]}}